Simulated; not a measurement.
{"material": "amorphous Bi₁₆Nb₁₅Te₆₉ oxide", "family": "optical oxide films and glasses", "design": {"base": "Te", "second": "Bi", "second_percent": 16, "third": "Nb", "third_percent": 15, "fourth": null, "fourth_percent": 0}, "nominal_atomic_percent": {"Bi": 5.34, "Nb": 5.01, "O": 66.61, "Te": 23.04}, "method": "One cell of this glass, which learned potentials quenched from the melt and DFT then relaxed. One cell's values scatter about the glass's. Springs kept the hot anions from pairing. So fast a quench leaves more disorder than a real glass has, and the composition may really crystallise or unmix. VASP then calculated the cells in r²SCAN+rVV10 at one k-point, without spin. A cell counts as relaxed if no force is over 0.15 eV/Å. A learned potential proposes how the ions follow a strain or a field, and directions in which it slides are pinned. That can leave one cell's modulus a fifth too high. The moduli are Voigt's averages, an upper bound. Neighbours are counted within 1.32 times the cation's usual distance to its three nearest anions, and their means are over the cations. The mean bond length averages each kind of bond's median. The formation energy is from the elements' crystals and molecules, whose runs had their own cutoff and k-meshes, with no correction. The electrons' responses are plain r²SCAN's. ε∞ and the Born charges are from our DFT code, by perturbation theory on a 3×3×3 mesh, and the ions' part of κ from its r²SCAN+rVV10 forces at one k-point. For the charges and the ions' part, our DFT code first relaxed each cell's atoms and volume again, in r²SCAN+rVV10. ε∞, the other values and any relaxed structure shown are of the cells as VASP had relaxed them. The spectrum is VASP's, of independent electrons on a 2×2×2 mesh, with the empty bands raised by HSE06's shift. Tauc's line is fitted where α is 30,000 to 200,000 per cm, and no gap is given where it ends well below the cells' lowest transitions. The index is at 633 nm, from our DFT code's ε∞, with that spectrum's dispersion.", "check_against_measurements": {"summary": "Against measurements on dense films and bulk glasses of oxides and oxynitrides, this method's mean error, and its root-mean-square error in a change, were: density 1% low and 5% (45 cases); Young's modulus 18% low and 21% (29 cases); index 1% high and 3% (34 cases); dielectric constant κ 3% low and 37% (76 cases); Tauc gap 13% low and 23% (31 cases, and 1 with no value). Over amorphous materials of all sorts, they were 1% high and 2% for 50 bond lengths, and 1% high and 13% for 53 coordination numbers. No formation energy or thermal conductivity was compared. Those cases had ε∞, the Born charges and the forces from VASP, so the index and κ with our DFT code's haven't been compared with measurements.", "properties": {"density": {"bar": "met", "least_change_taken_as_resolved": "12%"}, "Young's modulus": {"bar": "missed, with an error in a change of 21% (23% among films), against a bar of 11% and 64% for predicting no change", "least_change_taken_as_resolved": "26%"}, "refractive index": {"bar": "missed, with an error in a change of 4.1% among films, against a bar of 3.5% and 19% for predicting no change", "least_change_taken_as_resolved": "7%"}, "dielectric constant κ": {"bar": "missed, with an error in a change of 37% (45% among films), against a bar of 15% and 90% for predicting no change", "least_change_taken_as_resolved": "57%"}, "Tauc gap": {"bar": "missed, with an error in a change of 23%, against a bar of 9% and 39% for predicting no change", "least_change_taken_as_resolved": "26%"}, "mean bond length": {"bar": "missed, with an error in a change of 2.7% among films, against a bar of 2% and 22% for predicting no change", "least_change_taken_as_resolved": "4%"}, "mean coordination number": {"bar": "missed, with an error in a change of 13% (15% among films), against a bar of 10% and 69% for predicting no change", "least_change_taken_as_resolved": "17%"}}}, "atoms_in_the_cell": {"Bi": 5, "Nb": 5, "O": 66, "Te": 23}, "density_g_per_cm3": 5.871, "youngs_modulus_gpa": 56.273, "mean_coordination": 4.394, "mean_bond_length_angstrom": 2.022, "formation_energy_ev_per_atom": -1.451, "static_dielectric_constant": 24.063, "refractive_index": 2.235, "tauc_gap_ev": 3.6, "bulk_modulus_gpa": 38.078, "shear_modulus_gpa": 22.443, "electronic_dielectric_constant": 4.707, "hse06_gap_between_levels_at_gamma_ev": 3.732, "failures": [], "structure_from_the_learned_potential": {"cubic_cell_side_angstrom": 11.491, "positions_angstrom": {"Bi": [[9.829, 0.902, 6.457], [6.295, 3.321, 5.187], [1.792, 6.05, 3.257], [4.784, 5.436, 8.349], [3.654, 9.772, 2.492]], "Nb": [[1.596, 10.55, 9.753], [11.094, 3.334, 4.097], [0.453, 5.582, 9.477], [7.739, 6.559, 6.654], [6.742, 3.491, 1.786]], "O": [[8.553, 5.018, 7.591], [11.304, 10.015, 10.97], [0.631, 0.613, 8.733], [5.353, 9.891, 1.141], [9.674, 3.547, 2.609], [10.575, 5.804, 1.464], [6.984, 1.995, 3.439], [4.251, 3.404, 7.263], [0.679, 3.592, 2.183], [0.093, 10.426, 2.494], [7.753, 1.307, 6.909], [9.82, 2.439, 8.328], [5.123, 3.183, 1.12], [1.942, 0.658, 11.033], [5.123, 7.794, 9.004], [0.866, 9.488, 8.454], [6.766, 3.308, 8.681], [0.033, 1.395, 3.751], [4.613, 9.615, 7.047], [5.182, 6.831, 1.807], [7.819, 2.346, 0.897], [9.211, 8.881, 1.007], [9.737, 10.168, 7.176], [9.713, 0.46, 9.853], [9.347, 2.442, 4.776], [6.957, 10.138, 7.813], [7.482, 7.834, 2.77], [4.834, 5.801, 10.993], [7.292, 5.181, 0.881], [1.953, 2.169, 6.614], [4.22, 0.861, 6.036], [11.117, 3.396, 6.094], [8.694, 6.32, 5.162], [6.1, 5.605, 6.559], [4.453, 2.9, 4.199], [7.129, 5.907, 9.73], [4.758, 0.636, 11.024], [6.621, 4.561, 3.519], [1.503, 3.78, 4.495], [3.768, 6.083, 3.928], [0.809, 6.625, 7.865], [5.43, 0.908, 8.273], [3.368, 6.303, 6.938], [2.582, 5.847, 9.794], [8.66, 11.423, 4.796], [6.823, 8.213, 5.82], [4.807, 8.732, 3.912], [8.457, 7.766, 7.913], [0.741, 3.92, 8.529], [7.632, 10.904, 2.348], [3.468, 2.923, 9.985], [2.231, 10.535, 4.439], [10.911, 1.281, 0.985], [10.109, 5.559, 9.642], [10.202, 7.697, 3.284], [0.33, 7.357, 10.427], [10.867, 5.301, 4.14], [2.147, 9.271, 11.269], [8.843, 9.48, 9.926], [2.301, 6.646, 1.107], [4.395, 0.211, 3.267], [7.248, 11.044, 11.053], [1.558, 7.985, 5.674], [3.289, 10.4, 9.086], [1.561, 8.253, 3.126], [0.86, 4.643, 11.2]], "Te": [[5.248, 9.646, 8.966], [8.702, 1.127, 3.321], [3.628, 1.717, 7.803], [3.409, 1.851, 0.025], [1.388, 3.978, 6.539], [3.362, 1.376, 4.392], [8.363, 4.501, 9.398], [2.295, 7.783, 7.422], [0.766, 9.395, 4.408], [0.748, 0.686, 2.11], [10.754, 3.953, 0.956], [9.36, 5.986, 3.167], [6.236, 9.98, 6.048], [0.561, 8.423, 0.438], [2.953, 5.189, 0.039], [6.367, 6.694, 0.183], [7.192, 1.435, 8.712], [11.031, 1.861, 9.644], [9.299, 10.713, 11.358], [6.185, 0.095, 1.052], [9.961, 8.851, 8.45], [8.805, 9.152, 2.854], [5.476, 6.915, 3.71]]}}, "structure_relaxed_by_dft": {"cubic_cell_side_angstrom": 11.587, "positions_angstrom": {"Bi": [[9.928, 0.955, 6.493], [6.308, 3.332, 5.217], [1.821, 6.057, 3.289], [4.802, 5.483, 8.433], [3.648, 9.832, 2.495]], "Nb": [[1.625, 10.553, 9.89], [11.203, 3.385, 4.09], [0.455, 5.67, 9.559], [7.817, 6.657, 6.715], [6.79, 3.533, 1.81]], "O": [[8.63, 5.106, 7.674], [11.386, 10.092, 11.044], [0.561, 0.476, 8.901], [5.341, 10.014, 1.106], [9.803, 3.594, 2.611], [10.63, 5.875, 1.483], [7.069, 2.031, 3.501], [4.292, 3.44, 7.296], [0.69, 3.732, 2.198], [0.002, 10.523, 2.553], [7.846, 1.421, 6.93], [10.005, 2.387, 8.366], [5.175, 3.233, 1.131], [2.139, 0.621, 10.985], [5.139, 7.828, 9.146], [0.948, 9.541, 8.53], [6.88, 3.31, 8.753], [0.048, 1.444, 3.713], [4.729, 9.651, 7.167], [5.251, 6.787, 1.808], [7.847, 2.32, 0.981], [9.288, 8.988, 1.029], [9.835, 10.337, 7.312], [9.713, 0.566, 10.052], [9.464, 2.455, 4.764], [7.059, 10.332, 7.878], [7.53, 7.887, 2.725], [4.867, 5.774, 11.101], [7.361, 5.199, 0.875], [1.953, 2.26, 6.726], [4.173, 0.866, 6.066], [11.22, 3.422, 6.102], [8.72, 6.372, 5.193], [6.168, 5.74, 6.692], [4.483, 2.846, 4.202], [7.18, 5.897, 9.822], [4.937, 0.721, 11.052], [6.63, 4.587, 3.552], [1.506, 3.834, 4.525], [3.835, 6.083, 3.927], [0.827, 6.747, 7.964], [5.481, 0.988, 8.221], [3.36, 6.338, 7.036], [2.59, 5.922, 9.923], [8.721, 11.548, 4.816], [6.914, 8.335, 5.909], [4.833, 8.744, 3.862], [8.588, 7.875, 7.975], [0.751, 4.052, 8.565], [7.677, 10.975, 2.348], [3.552, 2.924, 9.997], [2.208, 10.562, 4.435], [11.103, 1.292, 0.946], [10.207, 5.583, 9.753], [10.234, 7.775, 3.304], [0.3, 7.442, 10.554], [10.934, 5.368, 4.172], [2.093, 9.333, 11.487], [8.906, 9.63, 10.019], [2.346, 6.625, 1.15], [4.377, 0.181, 3.307], [7.33, 11.142, 11.208], [1.582, 7.988, 5.679], [3.371, 10.261, 9.281], [1.54, 8.297, 3.107], [0.851, 4.709, 11.293]], "Te": [[5.266, 9.674, 9.093], [8.772, 1.156, 3.359], [3.654, 1.766, 7.836], [3.516, 1.85, 11.527], [1.364, 4.046, 6.588], [3.364, 1.36, 4.411], [8.441, 4.532, 9.447], [2.308, 7.851, 7.442], [0.765, 9.395, 4.419], [0.747, 0.631, 2.133], [10.865, 4.046, 0.961], [9.444, 6.058, 3.197], [6.33, 10.091, 6.169], [0.459, 8.513, 0.461], [2.957, 5.21, 0.039], [6.397, 6.672, 0.164], [7.232, 1.428, 8.717], [11.128, 1.812, 9.747], [9.324, 10.826, 11.479], [6.228, 0.084, 1.081], [10.025, 8.997, 8.556], [8.813, 9.226, 2.861], [5.513, 6.948, 3.697]]}}, "run_times": ["r²SCAN response to a field in our DFT code, 8 runs (96 to 99 atoms): 32 to 36 s each on one H100.", "r²SCAN+rVV10 relaxation in our DFT code, 4 runs (96 to 99 atoms): 103 to 310 s each on 8 vCPUs (AMD EPYC, Intel Xeon).", "r²SCAN+rVV10 force constants in our DFT code, along moves proposed by the learned potential PET-MAD-S 1.6, 4 runs (96 to 99 atoms): 215 to 488 s each on 8 vCPUs (AMD EPYC, Intel Xeon)."]}